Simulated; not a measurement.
{"formula": "LuNbO4", "space_group": "P2/c", "property": "dielectric response", "method": {"name": "r²SCAN perturbation theory, at 0 K", "program": "dft", "known_error": "In our tests against measurements, in r²SCAN, electronic permittivities under 5, in transition metals' compounds, were typically 10% off (4 crystals), and static ones under 20 were 4% off (85, mostly measured at room temperature)."}, "notes": ["The indices and the reflectance, at normal incidence, hold well below the gap and above the vibrations, and the polarisability is by Clausius and Mossotti's relation. A single permittivity is a mean over directions, and the single index and the reflectance follow from the mean electronic permittivity. The principal indices are listed lowest first, and the birefringence is their spread.", "Tensors have x along a and y in the plane of a and b, and a Born tensor is that of the atom at its site's listed position, with a row for each direction of the field. An element's sites are numbered in the structure's order.", "The listed frequencies are harmonic, at Γ and transverse, with each degenerate set given once. Stability away from Γ wasn't calculated.", "The remaining notes are on the crystal's structure and ground state.", "In a wide-gap oxide of Ti, V, Nb, Ta, Mo or W, the gap in r²SCAN is typically 0 to 15% below the measured edge of absorption, by our tests."], "caution": "Some of these results are doubtful; see the notes after them.", "structure": {"cell": {"a": 5.051, "b": 5.358, "c": 5.246, "beta": 95.29}, "sites": [["Lu", "2e", 0, 0.2409, 0.25], ["Nb", "2f", 0.5, 0.7088, 0.25], ["O", "4g", 0.2503, 0.0744, 0.5891], ["O", "4g", 0.2605, 0.4403, 0.9799]], "relaxed_in": "r²SCAN", "starting_structure": "a calculated one from the Materials Project"}, "values": {"static_permittivity": 17.7, "electronic_permittivity": 4.69, "ionic_permittivity": 13.0, "refractive_index": 2.17, "principal_refractive_indices": [2.141, 2.141, 2.217], "birefringence": 0.076, "reflectance_below_the_gap": 0.136, "electronic_polarisability_Å3_per_formula_unit": 9.31, "static_permittivity_tensor": [[21.7, 0, 2.8], [0, 15.0, 0], [2.8, 0, 16.4]], "electronic_permittivity_tensor": [[4.87, 0, 0.11], [0, 4.58, 0], [0.11, 0, 4.62]], "born_charges_e": [{"site": "Lu", "mean": 4.19, "tensor": [[4.75, 0, 0.13], [0, 3.82, 0], [0.12, 0, 3.99]]}, {"site": "Nb", "mean": 5.61, "tensor": [[5.6, 0, 0.24], [0, 5.68, 0], [0.37, 0, 5.56]]}, {"site": "O1", "mean": -2.46, "tensor": [[-2.6, -1.03, -0.85], [-1.12, -2.59, -0.39], [-0.92, -0.38, -2.19]]}, {"site": "O2", "mean": -2.44, "tensor": [[-2.58, 0.29, 0.66], [0.26, -2.17, -0.53], [0.68, -0.47, -2.59]]}], "infrared_active_frequencies_cm-1": [149, 157, 169, 182, 234, 260, 286, 315, 397, 412, 546, 556, 607, 660, 782], "permittivity_that_each_adds": [0.35, 1.62, 0.45, 3.39, 1.42, 0.2, 1.3, 0.06, 1.07, 0.93, 0.08, 0.85, 0.45, 0.77, 0.05], "other_optical_frequencies_cm-1": [112, 113, 123, 171, 173, 208, 231, 308, 324, 377, 402, 429, 486, 489, 662, 671, 704, 807], "highest_polar_longitudinal_frequency_cm-1": 842}, "measured": ["Measured on LuNbO4 (C2/c): static permittivity 17.4 (ceramic, microwave frequency (GHz))."], "ground_state": {"method": "r²SCAN", "program": "dft", "energy_above_hull_meV_per_atom": 0, "magnetic_order": "none"}, "notes_on_the_results": {"notes": ["The k-mesh may be coarse for the vibrations. It wasn't refined further, since a small error in their forces would change the static permittivity by under 4%.", "Of the 13.0 that the ions add to the mean permittivity, 3.39 comes from the vibration at 182 cm⁻¹ (kinetic energy 77% O and 22% Lu), 1.62 from that at 157 cm⁻¹ (44% O, 36% Lu and 20% Nb) and 1.42 from that at 234 cm⁻¹ (94% O). The lowest vibration that adds 0.1 or more is at 149 cm⁻¹ (45% Nb, 43% Lu and 12% O), and adds 0.35. The polar vibrations' mean frequency, weighted by what each adds and taken over inverse squares, is 222 cm⁻¹.", "The lowest optical vibration's kinetic energy is 94% Lu, and the highest one's 94% O.", "The structure's symmetry forbids piezoelectricity."]}, "run_times": {"this_property": ["r²SCAN DFPT Γ-point phonons, permittivity and Born charges with their ground state (12 atoms, 72 k-points, further k-points of its own for the field's response): 25 s on 16 vCPUs (AMD EPYC)."]}}